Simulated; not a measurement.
{"formula": "AgTeSe2", "space_group": "Pmn2_1", "property": "relaxed structure and formation energy", "method": {"name": "r²SCAN+rVV10", "program": "dft"}, "notes": ["A learned potential took the relaxation's first steps, and DFT finished it. No distortion of lower symmetry was looked for, except any that an order of spins or orbitals brings, so the crystal may be unstable against one.", "The values with spin–orbit coupling rest on a further run, with no atom moved. All the others leave it out.", "The hull is built from a list of measured and predicted phases of these elements, in the same method. Most of those were relaxed by a learned potential and then loosely by DFT, which in a few left the potential's cell as it was.", "In our tests the cohesive energies of 22 transition metals missed by 0.4 eV per atom on average, and a compound carries its elements' errors in proportion.", "The states at the Fermi level are averaged over about 0.1 eV.", "A label such as Se1 counts that element's sites, in the structure's order.", "The formation energy is relative to fcc Ag, trigonal Te and trigonal Se."], "structure": {"cell": {"a": 3.716, "b": 7.752, "c": 7.413}, "sites": [["Ag", "2a", 0, 0.1887, 0], ["Te", "2a", 0, 0.7198, 0.0224], ["Se", "2a", 0, 0.4537, 0.2064], ["Se", "2a", 0, 0.9381, 0.2768]], "relaxed_in": "r²SCAN+rVV10", "before_relaxation": {"source": "a calculated one from the Alexandria database", "space_group": "Pmn2_1", "cell": {"a": 3.919, "b": 7.908, "c": 7.369}, "sites": [["Ag", "2a", 0, 0.1723, 0], ["Te", "2a", 0, 0.707, 0.0124], ["Se", "2a", 0, 0.4428, 0.2039], ["Se", "2a", 0, 0.9258, 0.2715]]}}, "values": {"formation_energy_eV_per_atom": -0.007, "energy_above_hull_meV_per_atom": 60, "cohesive_energy_eV_per_atom": 2.78, "band_gap_eV": 0.0, "states_at_fermi_level_per_eV_per_atom": 0.26, "unenhanced_sommerfeld_coefficient_mJ_per_K2_per_mol_of_atoms": 0.61, "density_g_per_cm3": 6.12, "volume_Å3_per_atom": 26.7, "magnetic_order": "none", "formation_energy_with_spin_orbit_eV_per_atom": -0.005, "band_gap_with_spin_orbit_eV": 0.0, "states_at_fermi_level_with_spin_orbit_per_eV_per_atom": 0.26, "dimensions_of_bonding": 3, "is_polar": true, "nearest_neighbours_Å": {"Te–Se": 2.47, "Ag–Se": 2.56}, "neighbours": {"Ag": "4 Se (1 at 2.56, 2 at 2.68 and 1 at 2.83 Å) [AgSe₄, with angles of 88, 97, 101 and 132°]", "Te": "2 Se at 2.47 and 2.53 Å (98° apart)", "Se1": "1 Te at 2.47 Å and 1 Ag at 2.56 Å (Te–Se–Ag 110°)", "Se2": "1 Te at 2.53 Å and 3 Ag (2 at 2.68 and 1 at 2.83 Å)"}, "shortest_distances_of_other_pairs_Å": {"Ag–Ag": 3.72}, "lowest_mixture_of_other_formulas": [{"formula": "AgSe2", "space_group": "Pa-3", "share_of_atoms": 0.5, "formation_energy_eV_per_atom": -0.088, "structure_is_by_analogy": true}, {"formula": "Te2Se", "space_group": "C2", "share_of_atoms": 0.375, "formation_energy_eV_per_atom": -0.019, "structure_is_from": "our own calculations"}, {"formula": "Ag2Se", "space_group": "P2_12_12_1", "share_of_atoms": 0.125, "formation_energy_eV_per_atom": -0.125, "structure_is_from": "the Materials Project"}], "energy_above_that_mixture_meV_per_atom": 60}, "notes_on_the_results": {"notes": ["Through its 4 Se, Ag shares corners with 6 Ag (Ag–Se–Ag 88 to 135°). That count leaves out Te.", "Another structure of this formula, one from Alexandria in space group P4/mmm, lies 29 meV per atom below the crystal. That structure has a formation energy of −0.036 eV per atom and 23.4 Å³ per atom, and is listed with 4 atoms in its primitive cell. On its own mesh of k-points, that structure's gap is zero in r²SCAN+rVV10.", "No lower state came from starting with parallel spins."], "on_the_method": {"known_error": "On compounds with a large volume per atom in our tests, it missed measured formation enthalpies by 0.06 eV per atom and volumes by 1.7% on average. Its competing phases and elements may have used any of our builds. Put on one zero, their energies agreed within 0.13 meV per atom in nine of ten, but about one magnetic run in fifty ended in another state."}}, "run_times": {"relaxation_and_ground_state": ["The learned potential PET-MAD, first guess at the structure, which DFT may not use (8 atoms): 34 s on 4 vCPUs (AMD EPYC).", "r²SCAN+rVV10 single point, 5 runs (8 atoms): from 15 s (160 k-points, light settings) to 35 s (400 k-points) on 4 vCPUs (AMD EPYC), summing to 1.9 min.", "r²SCAN+rVV10 relaxation (8 atoms, 200 k-points, 8 steps): 20 s on 16 vCPUs (AMD EPYC).", "r²SCAN+rVV10 single point with band energies (8 atoms, 216 k-points, bands at 195 k-points): 17 s on 16 vCPUs (AMD EPYC).", "r²SCAN+rVV10 single point with density of states (8 atoms, 108 k-points, 864-point k-mesh for the density of states): 15 s on 16 vCPUs (AMD EPYC).", "r²SCAN+rVV10+SOC single point with density of states (8 atoms, 108 k-points, 864-point k-mesh for the density of states): 36 s on 16 vCPUs (AMD EPYC).", "Together these used 33 vCPU-minutes."]}}